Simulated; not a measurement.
{"formula": "Ca2CoC4", "space_group": "Ibam", "property": "magnetic ground state among collinear orders", "method": {"name": "r²SCAN", "program": "dft", "known_error": "On metals of V to Ni other than oxides and halides in our tests, it told rightly whether a magnet has a net moment or is an antiferromagnet in 82 of 96, made strong magnets' net moments 14% too large on average, and gave moments to 13 of 22 that have no magnetic order. Its competing phases and elements may have used any of our builds. Put on one zero, their energies agreed within 0.13 meV per atom in nine of ten, but about one magnetic run in fifty ended in another state."}, "notes": ["The moments are spins alone, and a site's is that within a sphere whose radius is about 0.4 of its atom's shortest bond.", "r²SCAN puts the magnetic metals Cr, Fe and Co too low in energy beside many of their compounds, so one that has been made can seem unstable, most of all where that element is among its competing phases.", "Plain r²SCAN's moments in the antiferromagnetic metals that we tested were about right where the measured ones are large, but 1 to 2 μB too high where those are about 2 μB or less. Plain r²SCAN also gives moments, small or large, to many metals that have no magnetic order."], "caution": "Some of these results are doubtful; see the notes after them.", "structure": {"cell": {"a": 7.424, "b": 10.405, "c": 5.027}, "sites": [["Ca", "8j", 0.1691, 0.3566, 0], ["Co", "4a", 0, 0, 0.25], ["C", "8j", 0.1673, 0.0812, 0], ["C", "8j", 0.1727, 0.6302, 0]], "relaxed_in": "r²SCAN", "starting_structure": "a calculated one from the Alexandria database"}, "values": {"magnetic_order": "antiferromagnetic", "kind_of_order_is_decided_in_this_method": true, "net_moment_μB_per_formula_unit": 0.0, "site_moments_μB": {"Co": [0.65, -0.65]}, "list_of_orders": [{"order": "the ground state's order (spins opposed in half of the Co–Co pairs at 2.51 Å and all at 7.40 Å)", "energy_meV_per_magnetic_atom": -28}, {"order": "spins opposed in half of the Co–Co pairs at 2.51 Å and none at 7.40 Å", "energy_meV_per_magnetic_atom": -26}, {"order": "no moments", "energy_meV_per_magnetic_atom": 0}]}, "ground_state": {"method": "r²SCAN", "program": "dft", "energy_above_hull_meV_per_atom": 99}, "notes_on_the_results": {"notes": ["By their coarse meshes of k-points, the list's energies can be several meV off.", "Spins are opposed in half of the Co–Co pairs at 2.51 Å. The spins form (101) layers 2.1 Å apart, two up and two down.", "This is the lowest state found from nine collinear starts. The list's distances and energies, per Co, are from rougher runs with fewer k-points, on the structure relaxed from parallel spins. With the two compared states relaxed and with the full k-points, this state lies 38 meV per Co below the state without moments.", "In its magnetic order, a distortion shifts atoms by up to 0.02 Å, which is averaged out in the structure that is given."]}}